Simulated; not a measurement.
{"material": "amorphous SiO₂/largely crystalline HfO₂ with an oxide layer of 75% Tc and 25% B", "family": "dipole layers between amorphous silica and largely crystalline hafnia", "design": {"dopant": "B", "codopant": "Tc", "share": 75}, "added_cations_1e14_per_cm2": {"B": 1.81, "Tc": 5.44}, "method": "Learned potentials made this structure. NEP89 quenched the two films, and PET-MAD relaxed them, and then, with every mass set to 25 u, melted the middle of the stack at 5000 K, held it at 3200 K for 4.5 ps, cooled it to 1400 K in 9 ps and then to 100 K, and relaxed it. r²SCAN at 500 eV (PAW, Γ point, dipole correction) then relaxed it for up to 12 steps, towards 0.12 eV/Å. Atoms tagged 0 stayed where the potentials put them, and those tagged 2 moved as one body. The undoped stacks' and crystalline oxides' values were calculated beforehand in the DFT code, with the same PAW files. A threshold shift is the vacuum step of a blank, which is the same stack with a layer of HfO₂, less this stack's. In trials with Tc alone, no chain of bonds joined the silica to the hafnia in 8 of 11 cells. The shift of such a cell is that of two separate faces with the oxide between them, and not of a bonded gate stack.", "check_against_measurements": "This method missed its check: for six elements, differences between mean shifts were 0.32 V off, where 0.25 was allowed and predicting no change gives 0.44. That supports a large change's direction, and not its size. The other quantities are unchecked. No measured shift was compared for B. No measured shift was compared for Tc.", "limits": "There is no silicon channel, gate metal or fixed charge, and the layer was put at the interface by hand. The potentials have no explicit long-range electrostatics. PET-MAD's energies favour large dipoles more than r²SCAN's do, so it probably exaggerates differences between layers. The slab's free faces can set its gap. The melt's height is fixed by an assumed volume for each oxide, which the added thickness mostly repeats.", "note": "This is one small glass. Its step scatters from glass to glass by 0.6 to 1.2 V, depending on the layer, so only the mean of many is a prediction. A state's shares are as the DFT code divides it among the atoms, and another division would give other shares.", "zero_of_the_shifts": "The blank only adds HfO₂ to HfO₂, which should shift nothing, yet its vacuum step lies 0.26 ± 0.05 V from that of the stack with no layer, for an unknown cause. So the zero of these shifts is unsure by about that much, and those from the blank were mostly more negative than the measured ones.", "left_out_of_the_mean_because": "the gap was under 0.2 eV", "r2SCAN": {"vacuum_step_hafnia_less_silica_eV": -2.41, "slab_gap_eV": 0.016, "highest_filled_state_shares": {"Si": 0.04, "O": 0.96, "Hf": 0.0, "Tc": 0.0, "B": 0.0}, "lowest_empty_state_shares": {"Si": 0.0, "O": 0.45, "Hf": 0.04, "Tc": 0.51, "B": 0.0}, "threshold_shift_V": 0.328, "largest_force_left_eV_per_angstrom": 0.104, "dopants": {"B": {"effective_coordination_number": 2.93, "oxygen_bond_angstrom": 1.369, "share_of_its_oxygens_on_Si": 0.17, "share_of_its_oxygens_on_Hf": 0.83}, "Tc": {"effective_coordination_number": 3.86, "oxygen_bond_angstrom": 1.732, "share_of_its_oxygens_on_Si": 0.04, "share_of_its_oxygens_on_Hf": 0.5}}, "Si_O_Si_bridges": 45, "oxygens_on_one_Si": 6, "O_O_bonds": 0}, "structure_from_the_learned_potentials": {"cell_angstrom": [10.5, 10.5, 32.0], "elements": "Si Si Si O O Si O Si O O O O O Si O Si O Si O O O Si O O Si O O O O O Si Si Si O Si Si O Si O O O O Si O Si O O O O O Si Si O O O Si Si O O O Si O O Si O O O O O O O O Hf O O O Hf O O O O O O O O O O O Hf Hf O O O O Hf O Hf Hf Hf Hf Hf O O O O Hf O Hf O Hf Hf O O O O Hf O O Hf O Hf Hf Hf O O Hf Hf O Hf Hf O O O O Hf O O O O O O O O O O O O O Tc O O O Tc Tc B O O O Tc Tc O O O O O Tc O O O O O O O O O B", "tags": "10000010011110101010001000001111110011000001101000111111111011110110100012221221221222211111122111212121121212221121112221122111221221211122122111111111111111111111111111111111", "positions_angstrom": [[4.264, 6.143, 12.239], [4.351, 6.326, 9.082], [2.448, 8.462, 8.233], [2.838, 4.144, 6.393], [7.627, 9.33, 5.535], [5.653, 1.527, 7.982], [5.098, 0.829, 9.312], [7.677, 0.293, 6.23], [6.146, 0.677, 6.663], [0.674, 4.175, 12.808], [7.765, 7.954, 12.332], [3.959, 6.278, 10.63], [3.865, 7.651, 12.858], [7.079, 5.138, 6.336], [5.753, 9.614, 12.998], [1.261, 4.443, 6.643], [2.139, 3.728, 10.651], [0.442, 7.311, 6.584], [4.422, 9.329, 10.873], [1.574, 8.473, 6.85], [0.241, 3.421, 5.842], [9.214, 2.897, 6.158], [8.987, 5.503, 12.349], [8.537, 1.519, 5.499], [8.112, 7.9, 6.165], [5.745, 7.101, 8.924], [7.882, 7.853, 7.786], [10.353, 6.924, 8.035], [10.035, 4.06, 10.404], [8.26, 0.098, 12.211], [0.33, 7.304, 9.592], [7.366, 9.409, 12.893], [8.575, 6.837, 11.508], [1.166, 6.07, 10.19], [7.291, 6.694, 8.775], [4.309, 4.074, 7.072], [9.986, 0.752, 15.128], [4.233, 9.175, 12.476], [3.362, 9.729, 8.581], [4.557, 2.524, 7.384], [8.149, 4.062, 5.774], [8.451, 0.153, 7.648], [8.473, 1.536, 8.516], [9.773, 7.676, 10.755], [3.878, 10.469, 9.883], [7.405, 5.312, 7.927], [1.363, 8.526, 9.447], [3.285, 7.091, 8.147], [7.002, 2.208, 8.586], [9.685, 7.836, 5.731], [0.963, 0.973, 18.797], [9.758, 4.095, 12.015], [7.781, 6.313, 10.224], [3.203, 4.979, 12.771], [9.072, 2.632, 12.286], [9.376, 1.156, 11.606], [2.107, 0.863, 12.088], [9.098, 1.215, 9.995], [0.448, 0.733, 11.962], [4.376, 4.826, 8.506], [2.19, 3.82, 12.3], [5.764, 5.806, 12.605], [2.5, 2.29, 12.776], [0.987, 4.51, 9.841], [0.984, 4.418, 8.263], [2.709, 0.836, 10.571], [2.981, 10.188, 12.872], [9.368, 2.627, 7.756], [8.628, 8.025, 19.004], [7.318, 6.586, 5.601], [1.026, 5.926, 6.005], [5.529, 4.662, 6.146], [3.704, 0.866, 20.973], [3.712, 6.44, 24.678], [6.2, 1.193, 26.438], [3.713, 9.939, 24.68], [8.868, 2.745, 18.961], [6.242, 6.44, 24.481], [0.995, 6.436, 24.502], [8.602, 9.915, 17.106], [6.199, 4.691, 26.435], [3.4, 1.186, 26.498], [7.367, 1.395, 15.642], [8.64, 8.188, 26.501], [0.954, 4.686, 26.458], [6.2, 8.196, 26.431], [8.969, 2.933, 24.686], [7.337, 4.484, 15.716], [3.999, 8.292, 21.282], [4.82, 7.616, 18.089], [7.269, 1.467, 18.323], [10.23, 3.272, 20.455], [5.428, 6.671, 21.424], [6.242, 9.947, 24.477], [2.251, 6.437, 26.081], [7.75, 8.209, 22.477], [7.081, 6.33, 22.417], [1.668, 3.418, 19.91], [10.087, 1.184, 24.981], [6.725, 9.893, 22.516], [7.492, 9.938, 26.066], [0.937, 4.876, 18.445], [0.996, 9.938, 24.5], [4.854, 4.484, 22.793], [10.195, 4.695, 22.867], [2.251, 2.935, 26.081], [6.477, 6.407, 18.728], [10.084, 4.684, 24.984], [7.582, 4.282, 22.713], [7.492, 6.437, 26.068], [2.251, 9.937, 26.082], [8.969, 9.936, 24.684], [0.115, 8.182, 22.83], [7.884, 10.257, 20.357], [6.244, 2.936, 24.478], [9.156, 2.964, 22.235], [9.573, 3.194, 16.996], [7.83, 2.779, 20.664], [7.492, 2.934, 26.067], [3.4, 8.187, 26.497], [4.831, 4.689, 24.962], [0.911, 6.269, 22.393], [3.968, 5.224, 21.149], [0.996, 2.931, 24.499], [3.715, 2.938, 24.682], [0.771, 10.012, 22.34], [6.155, 2.866, 22.16], [5.066, 8.588, 22.939], [4.83, 8.191, 24.96], [4.832, 1.189, 24.961], [0.005, 6.632, 20.545], [0.955, 8.188, 26.458], [8.638, 4.684, 26.499], [3.374, 8.743, 17.38], [10.085, 8.187, 24.983], [3.464, 2.878, 20.857], [10.248, 1.194, 22.769], [7.886, 9.349, 14.458], [0.956, 1.189, 26.458], [8.642, 1.184, 26.5], [1.939, 4.88, 21.272], [8.97, 6.436, 24.689], [3.398, 4.688, 26.496], [2.726, 9.9, 22.047], [5.398, 6.37, 16.523], [8.036, 6.943, 16.407], [2.809, 6.958, 22.127], [10.364, 5.629, 16.049], [7.041, 5.685, 16.822], [5.75, 3.754, 17.577], [0.234, 9.385, 20.401], [1.37, 2.407, 18.15], [4.785, 3.221, 18.855], [8.488, 0.144, 15.588], [7.486, 5.716, 19.388], [1.633, 1.21, 20.329], [3.474, 4.426, 18.929], [4.836, 1.258, 22.693], [0.475, 4.285, 16.837], [10.239, 7.967, 19.458], [5.612, 4.066, 20.335], [1.662, 10.261, 18.004], [3.398, 9.68, 19.561], [3.985, 1.825, 18.291], [3.839, 6.955, 19.623], [6.608, 0.171, 19.333], [9.861, 1.014, 18.886], [1.732, 3.762, 15.866], [7.514, 1.345, 22.647], [8.056, 4.843, 18.415], [7.91, 5.854, 20.618], [0.663, 7.74, 18.085], [5.462, 9.855, 20.868], [5.992, 9.36, 18.322], [5.551, 1.603, 20.073], [2.805, 9.563, 18.302]]}, "structure_after_r2SCAN": {"cell_angstrom": [10.5, 10.5, 32.0], "elements": "Si Si Si O O Si O Si O O O O O Si O Si O Si O O O Si O O Si O O O O O Si Si Si O Si Si O Si O O O O Si O Si O O O O O Si Si O O O Si Si O O O Si O O Si O O O O O O O O Hf O O O Hf O O O O O O O O O O O Hf Hf O O O O Hf O Hf Hf Hf Hf Hf O O O O Hf O Hf O Hf Hf O O O O Hf O O Hf O Hf Hf Hf O O Hf Hf O Hf Hf O O O O Hf O O O O O O O O O O O O O Tc O O O Tc Tc B O O O Tc Tc O O O O O Tc O O O O O O O O O B", "tags": "10000010011110101010001000001111110011000001101000111111111011110110100012221221221222211111122111212121121212221121112221122111221221211122122111111111111111111111111111111111", "positions_angstrom": [[4.21, 6.159, 12.237], [4.351, 6.326, 9.082], [2.448, 8.462, 8.233], [2.838, 4.144, 6.393], [7.627, 9.33, 5.535], [5.653, 1.527, 7.982], [5.102, 0.835, 9.32], [7.677, 0.293, 6.23], [6.146, 0.677, 6.663], [0.656, 4.18, 12.803], [7.819, 7.969, 12.432], [3.947, 6.286, 10.635], [3.872, 7.666, 12.867], [7.079, 5.138, 6.336], [5.763, 9.61, 13.008], [1.261, 4.443, 6.643], [2.118, 3.73, 10.653], [0.442, 7.311, 6.584], [4.417, 9.336, 10.878], [1.574, 8.473, 6.85], [0.241, 3.421, 5.842], [9.214, 2.897, 6.158], [8.977, 5.513, 12.348], [8.537, 1.519, 5.499], [8.112, 7.9, 6.165], [5.745, 7.101, 8.924], [7.882, 7.853, 7.786], [10.353, 6.924, 8.035], [10.023, 4.063, 10.402], [8.281, 0.106, 12.236], [0.326, 7.309, 9.588], [7.386, 9.438, 12.941], [8.584, 6.868, 11.523], [1.147, 6.072, 10.207], [7.291, 6.694, 8.775], [4.309, 4.074, 7.072], [10.083, 0.829, 14.947], [4.241, 9.196, 12.474], [3.362, 9.729, 8.581], [4.557, 2.524, 7.384], [8.149, 4.062, 5.774], [8.451, 0.153, 7.648], [8.473, 1.536, 8.516], [9.774, 7.693, 10.757], [3.881, 10.474, 9.876], [7.405, 5.312, 7.927], [1.372, 8.519, 9.455], [3.285, 7.091, 8.147], [7.002, 2.208, 8.586], [9.685, 7.836, 5.731], [0.965, 1.336, 18.994], [9.737, 4.102, 12.004], [7.758, 6.366, 10.25], [3.175, 4.984, 12.771], [9.061, 2.638, 12.287], [9.378, 1.168, 11.6], [2.105, 0.87, 12.084], [9.094, 1.214, 9.999], [0.452, 0.748, 11.951], [4.376, 4.826, 8.506], [2.166, 3.817, 12.292], [5.704, 5.812, 12.66], [2.49, 2.296, 12.783], [0.972, 4.518, 9.833], [0.984, 4.418, 8.263], [2.72, 0.842, 10.578], [2.982, 10.198, 12.882], [9.368, 2.627, 7.756], [8.728, 8.327, 19.055], [7.318, 6.586, 5.601], [1.026, 5.926, 6.005], [5.529, 4.662, 6.146], [3.684, 1.254, 21.162], [3.679, 6.837, 24.845], [6.166, 1.59, 26.604], [3.679, 10.336, 24.847], [8.856, 3.086, 19.136], [6.208, 6.837, 24.648], [0.961, 6.833, 24.669], [8.833, 10.161, 17.106], [6.165, 5.088, 26.602], [3.366, 1.583, 26.665], [7.565, 1.631, 15.685], [8.606, 8.584, 26.668], [0.92, 5.083, 26.625], [6.166, 8.593, 26.598], [8.935, 3.33, 24.853], [7.378, 4.778, 15.917], [3.996, 8.678, 21.446], [4.836, 7.944, 18.205], [7.26, 1.719, 18.476], [10.207, 3.658, 20.604], [5.422, 7.056, 21.625], [6.208, 10.344, 24.644], [2.217, 6.834, 26.248], [7.748, 8.581, 22.707], [7.079, 6.712, 22.604], [1.643, 3.836, 20.066], [10.053, 1.581, 25.148], [6.737, 10.269, 22.701], [7.458, 10.335, 26.232], [0.941, 5.239, 18.573], [0.962, 10.335, 24.667], [4.81, 4.864, 22.964], [10.164, 5.098, 23.023], [2.217, 3.332, 26.248], [6.503, 6.767, 18.881], [10.05, 5.081, 25.15], [7.559, 4.661, 22.879], [7.458, 6.834, 26.235], [2.217, 10.334, 26.249], [8.935, 10.332, 24.851], [0.112, 8.572, 22.986], [7.877, 10.51, 20.564], [6.21, 3.333, 24.645], [9.152, 3.354, 22.395], [9.599, 3.518, 17.179], [7.819, 3.127, 20.83], [7.458, 3.331, 26.234], [3.366, 8.584, 26.664], [4.797, 5.086, 25.129], [0.912, 6.66, 22.572], [3.979, 5.611, 21.302], [0.963, 3.328, 24.666], [3.681, 3.335, 24.849], [0.758, 10.407, 22.503], [6.138, 3.258, 22.348], [5.052, 8.994, 23.097], [4.796, 8.588, 25.126], [4.798, 1.586, 25.128], [0.0, 6.984, 20.722], [0.922, 8.585, 26.625], [8.604, 5.081, 26.666], [3.43, 9.149, 17.576], [10.051, 8.584, 25.15], [3.46, 3.263, 20.944], [10.215, 1.586, 22.933], [7.841, 9.508, 14.541], [0.922, 1.586, 26.625], [8.608, 1.58, 26.667], [1.948, 5.24, 21.478], [8.936, 6.833, 24.856], [3.364, 5.085, 26.663], [2.702, 10.275, 22.226], [5.422, 6.669, 16.666], [8.078, 7.238, 16.567], [2.791, 7.363, 22.26], [10.415, 5.931, 16.141], [7.071, 5.998, 17.001], [5.799, 4.086, 17.826], [0.241, 9.727, 20.556], [1.396, 2.759, 18.344], [4.745, 3.578, 19.049], [8.608, 0.318, 15.568], [7.51, 6.096, 19.563], [1.603, 1.581, 20.536], [3.458, 4.812, 19.066], [4.771, 1.688, 22.872], [0.499, 4.601, 16.966], [10.305, 8.303, 19.602], [5.607, 4.454, 20.514], [1.67, 10.626, 18.203], [3.406, 10.076, 19.752], [3.96, 2.206, 18.415], [3.884, 7.338, 19.772], [6.605, 0.492, 19.537], [9.861, 1.37, 19.072], [1.754, 4.025, 16.025], [7.466, 1.727, 22.826], [8.095, 5.205, 18.612], [7.911, 6.277, 20.797], [0.836, 8.06, 18.312], [5.45, 10.3, 21.062], [6.073, 9.605, 18.565], [5.516, 1.996, 20.227], [2.83, 9.956, 18.488]]}, "run_times": ["melt and quench of 2 cells with the learned potential PET-MAD, 64 runs (176 atoms): 3,810 to 7,221 s each on 4 vCPUs (AMD EPYC).", "r²SCAN relaxation, 127 runs (176 atoms): 197 to 989 s each on 16 vCPUs (AMD EPYC, Intel Xeon).", "HSE06 single point, 3 runs (176 atoms): 1,290 to 1,454 s each on 16 vCPUs (AMD EPYC, Intel Xeon)."]}